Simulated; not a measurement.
{"formula": "HfO2", "space_group": "Pnma", "property": "lattice thermal conductivity", "of": {"temperature_K": 600}, "method": {"name": "the phonons' Boltzmann equation with three-phonon, four-phonon and isotope scattering, and wave-like tunnelling between branches, on forces from r²SCAN", "program": "The DFT code, phono3py 4.13 and FourPhonon 1.3, with our own scripts for the force constants", "known_error": "In our test of r²SCAN near 300 K on 7 crystals with such strongly damped phonons, it was typically a factor of 1.4 from the measured value, and mostly too low."}, "notes": ["The conductivity is a mean over directions, for the perfect lattice as it is at 0 K, whether or not that survives to this temperature.", "The force constants were fitted to the forces in 118 randomly displaced supercells, with Born charges found by perturbation theory with r²SCAN.", "The strongest bonds set the cubic forces' share, which says little of a loosely held atom.", "The carriers' medians are weighted by the heat that each mode carries, and that of the free path needn't be the product of the other two. These medians follow whichever modes still carry the heat, so more scattering can raise them.", "Branches are counted from the lowest at each wavevector.", "The phonons' mesh has 637 wavevectors, and a listed mode's share of the heat is that of all its equivalent wavevectors together. The modes nearest Γ also stand for the longer waves that the mesh misses, so their shares, and those of the lowest frequencies, depend on the mesh. The four-phonon rates are sampled at random, so the lifetime and share of a mode that is scattered mostly that way can be far off.", "Tunnelling between branches is in the conductivity, and is left out of the shares of the heat and of the medians.", "The grains' walls are taken to scatter every phonon. The values by axis within one grain have the bulk crystal's tunnelling.", "Wavevectors q are in the reciprocal axes of the conventional cell.", "The values leave out spin–orbit coupling.", "The remaining notes are on the crystal's structure and ground state.", "The gap in r²SCAN is typically 20 to 30% too narrow, by our tests."], "caution": "Some of these results are doubtful; see the notes after them.", "structure": {"cell": {"a": 5.541, "b": 3.317, "c": 6.468}, "sites": [["Hf", "4c", 0.2479, 0.25, 0.109], ["O", "4c", 0.3602, 0.25, 0.4244], ["O", "4c", 0.4775, 0.25, 0.8404]], "relaxed_in": "r²SCAN", "starting_structure": "a calculated one from the Materials Project"}, "values": {"conductivity_W_per_m_K": 4.0, "conductivity_by_axis_W_per_m_K": {"a": 4.1, "b": 4.7, "c": 3.3}, "isotopically_pure_conductivity_W_per_m_K": 4.0, "conductivity_in_100_nm_grains_W_per_m_K": 3.6, "conductivity_by_axis_within_one_100_nm_grain_W_per_m_K": {"a": 3.6, "b": 4.3, "c": 3.0}, "frequency_below_which_heat_is_carried_in_100_nm_grains_cm-1": {"50%": 115, "90%": 489}, "percent_of_heat_by_the_lowest_three_branches_in_100_nm_grains": 44, "lattice_thermal_diffusivity_mm2_per_s": 1.0, "isochoric_heat_capacity_MJ_per_m3_K": 3.85, "heat_carriers": {"median_free_path_nm": 3.7, "median_speed_km_per_s": 2.6, "median_lifetime_ps": 1.7, "percent_of_heat_capacity_that_carries_half_the_heat": 3.6}, "frequency_below_which_heat_is_carried_cm-1": {"50%": 102, "90%": 474}, "percent_of_heat_by_frequency_cm-1": {"0 to 100": 49, "100 to 200": 28, "200 to 300": 4, "300 to 400": 5, "400 to 500": 5, "500 to 600": 5, "over 600": 3}, "percent_of_heat_by_branch": {"1": 15, "2": 17, "3": 18, "4": 5, "5": 3, "6": 4, "7 to 36": 38}, "modes_that_carry_the_most_heat": [{"branch": 3, "at": "q = (1/7, 0, 0)", "equivalent_wavevectors": 2, "frequency_cm-1": 55, "speed_km_per_s": 6.3, "lifetime_ps": 10, "percent_of_heat": 2.9}, {"branch": 3, "at": "q = (0, 0, 1/7)", "equivalent_wavevectors": 2, "frequency_cm-1": 43, "speed_km_per_s": 5.6, "lifetime_ps": 13, "percent_of_heat": 2.3}, {"branch": 3, "at": "q = (1/7, 0, 1/7)", "equivalent_wavevectors": 4, "frequency_cm-1": 67, "speed_km_per_s": 5.6, "lifetime_ps": 6.2, "percent_of_heat": 2.1}, {"branch": 3, "at": "q = (0, 1/13, 0)", "equivalent_wavevectors": 2, "frequency_cm-1": 42, "speed_km_per_s": 5.2, "lifetime_ps": 13, "percent_of_heat": 2.0}, {"branch": 3, "at": "q = (1/7, 1/13, 0)", "equivalent_wavevectors": 4, "frequency_cm-1": 69, "speed_km_per_s": 5.6, "lifetime_ps": 5.3, "percent_of_heat": 1.8}, {"branch": 2, "at": "q = (1/7, 1/13, 0)", "equivalent_wavevectors": 4, "frequency_cm-1": 38, "speed_km_per_s": 3.1, "lifetime_ps": 16, "percent_of_heat": 1.8}, {"branch": 1, "at": "q = (1/7, 1/13, 1/7)", "equivalent_wavevectors": 8, "frequency_cm-1": 42, "speed_km_per_s": 3.0, "lifetime_ps": 9.4, "percent_of_heat": 1.7}, {"branch": 3, "at": "q = (0, 1/13, 1/7)", "equivalent_wavevectors": 4, "frequency_cm-1": 55, "speed_km_per_s": 4.8, "lifetime_ps": 6.0, "percent_of_heat": 1.5}], "heat_capacity_weighted_anharmonic_linewidth_percent_of_frequency": 4.7, "cubic_forces_at_classical_thermal_displacements_percent_of_harmonic": 14, "four_phonon_percent_of_heat_carrying_phonons_scattering": 16, "tunnelling_percent_of_conductivity": 19}, "ground_state": {"method": "r²SCAN", "program": "dft", "energy_above_hull_meV_per_atom": 116, "magnetic_order": "none"}, "notes_on_the_results": {"notes": ["The conductivity would be 17% higher without four-phonon scattering, and 1% lower in the relaxation-time approximation.", "Our own correction for the longest sound waves, which phono3py's mesh samples poorly, gives 8% of the conductivity.", "Tunnelling isn't calculated again for the mean values without four-phonon scattering, with one isotope of each element and in grains, but is held at 0.77 W/(m K).", "By the fitted force constants, the lowest optical mode at Γ is 83 cm⁻¹, moving the atoms mostly along b, with 94% of its kinetic energy on Hf; and the lowest mode of the waves that double the cell, at q = (0, 0, 1/2), is 56 cm⁻¹, moving the atoms mostly along b, with 89% of its kinetic energy on Hf and 11% on O.", "At 600 K its phonons are strongly damped. Heat then also shifts their frequencies, which is left out, and can change the value by a third or more.", "A separate calculation of its harmonic spectrum, by frozen waves, found no imaginary mode at its own wavevectors.", "The remaining notes are on the crystal's structure and ground state.", "The crystal lies 116 meV per atom above another structure of this formula, a measured one (COD 1528988) in space group P2_1/c."]}, "run_times": {"this_property": ["Drawing of randomly displaced supercells: 2 s on 4 vCPUs (AMD EPYC).", "r²SCAN single point, 76 runs: from 14 s (36 atoms, 2×2×2 k-mesh) to 62 s (60 atoms, 6 k-points) on 4 vCPUs (AMD EPYC), summing to 38 min.", "r²SCAN single point, 46 runs (60 atoms): from 10 s (2×2×2 k-mesh) to 22 s (12 k-points) on 16 vCPUs (AMD EPYC), summing to 11 min.", "r²SCAN DFPT permittivity and Born charges with their ground state (12 atoms, 72 k-points, further k-points of its own for the field's response): 10 s on 16 vCPUs (AMD EPYC).", "phono3py and FourPhonon, phonon Boltzmann transport with three-phonon scattering and randomly sampled four-phonon processes, after a fit of force constants to given forces (12 atoms, 637 three-phonon q-points): 2.7 min on 16 vCPUs (AMD EPYC).", "Together these used 6.2 vCPU-hours."]}}